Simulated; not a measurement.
{"formula": "CuSF", "space_group": "P-1", "property": "magnetic ground state among collinear orders", "method": {"name": "r²SCAN", "program": "dft", "known_error": "On oxides and halides that come out as metals without a U in our tests, it told rightly whether a magnet has a net moment or is an antiferromagnet in 25 of 44, and gave moments to 32 of 38 that have no magnetic order. Its competing phases and elements may have used any of our builds. Put on one zero, their energies agreed within 0.13 meV per atom in nine of ten, but about one magnetic run in fifty ended in another state."}, "notes": ["The moments are spins alone, and a site's is that within a sphere whose radius is about 0.4 of its atom's shortest bond.", "A label such as Cu1 counts that element's sites, in the structure's order.", "Without a U, r²SCAN can turn an insulating oxide or halide with moments into a metal."], "caution": "Some of these results are doubtful; see the notes after them.", "values": {"magnetic_order": "antiferromagnetic", "kind_of_order_is_decided_in_this_method": true, "net_moment_μB_per_formula_unit": 0.0, "site_moments_μB": {"Cu1": [0.44, -0.44], "S": [0.04, -0.04], "F": [0.04, -0.04]}, "list_of_orders": [{"order": "the ground state's order (spins opposed in none of the Cu1–Cu1 pairs at 3.41 Å, none at 4.51 Å and all at 5.56 Å)", "energy_meV_per_magnetic_atom": -28}, {"order": "spins opposed in all of the Cu1–Cu1 pairs at 3.41 Å, none at 4.51 Å and all at 5.56 Å", "energy_meV_per_magnetic_atom": -21}, {"order": "spins opposed in none of the Cu1–Cu1 pairs at 3.41 Å, all at 4.51 Å and all at 5.56 Å", "energy_meV_per_magnetic_atom": -15.4}, {"order": "spins opposed in all of the Cu1–Cu1 pairs at 3.41 Å, none at 4.51 Å and none at 5.56 Å", "energy_meV_per_magnetic_atom": -1.5}, {"order": "parallel spins", "energy_meV_per_magnetic_atom": 0}]}, "structure": {"cell": {"a": 3.41, "b": 4.506, "c": 5.561, "alpha": 97.31, "beta": 94.57, "gamma": 90.08}, "sites": [["Cu", "1a", 0, 0, 0], ["Cu", "1h", 0.5, 0.5, 0.5], ["S", "2i", 0.0115, 0.1886, 0.6207], ["F", "2i", 0.4058, 0.2657, 0.1381]], "relaxed_in": "r²SCAN", "starting_structure": "a calculated one from the Open Quantum Materials Database"}, "ground_state": {"method": "r²SCAN", "program": "dft", "energy_above_hull_meV_per_atom": 50}, "notes_on_the_results": {"notes": ["By their coarse meshes of k-points, the list's energies can be several meV off.", "The crystal's relaxation began in space group P2/m with 6 atoms in the primitive cell, and didn't keep that symmetry.", "Spins are parallel out to 4.51 Å, and opposed in all of the Cu1–Cu1 pairs at 5.56 Å and in none at 5.65 Å. The spins form alternating (001) layers, 5.5 Å apart. DFT often gives a metal weak moments that the real one lacks, so this one's may not be real.", "This is the lowest state found from 26 collinear starts. The list's distances and energies, per magnetic atom, are from rougher runs with fewer k-points, on one structure close to the final one. With the two compared states relaxed and with the full k-points, this state lies 24 meV per magnetic atom below parallel spins. The list leaves out further states. The atoms that count as magnetic here are half of the Cu."]}}